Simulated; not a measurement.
{"series": "on bare Co(0001): WCl₅ loses one Cl after another, the first as it arrives from the gas", "what_changes": "the number of ligands already lost", "about": "These values are gathered from the members' own records, and the series may have further members that aren't given here. A pair of members is compared in the methods that have both. The methods disagree on it if two put it in opposite orders, each by more than any stated margin, and it's otherwise too close to tell if one is within that margin. Signs are counted likewise. A percentage is null where the mean size is within the margin. Agreement between methods doesn't show that they're right.", "quantities": [{"quantity": "the reaction energy, in eV", "methods_and_checks": [{"for": ["0"], "about": "Plane-wave PAW DFT on slabs in the DFT code, with no zero-point terms. A learned potential proposed the structures, r²SCAN+rVV10 converged them, and any other method is a single point on those. This sort of step missed our check against measurements. Against 10 barriers from the gas to the dissociation of H₂, CH₄ and NH₃ on elemental metals, derived from experiments, r²SCAN+rVV10 was off by 0.34 eV on average (55% of their mean size), and too low in 9. Of 24 differences over 0.3 eV between those cases, r²SCAN+rVV10 had the right sign in 24, and was off by 0.26 eV (35%) on average. Most of the references are for a rigid face, where ours relaxes. That of H₂ on Ru is on the way in from the gas, where ours is a later saddle. No precursor was checked. The methods' agreement is therefore also counted without them."}, {"for": ["1"], "about": "Plane-wave PAW DFT on slabs in the DFT code, with no zero-point terms. A learned potential proposed the structures, r²SCAN+rVV10 converged them, and any other method is a single point on those. This sort of step hasn't been checked against measurements. Where 17 of our saddles' energies from the gas were set against experiments, mostly for small molecules on silicon and metals, r²SCAN+rVV10 was off by 0.38 eV on average (70% of their mean size), and too low in 16. On the same structures the error was 0.30 eV (55%) in rev-vdW-DF2, 0.28 eV (51%) in RPBE. The methods' agreement is therefore also counted without them."}], "members": [{"member": "0", "note": "Its own record lists a doubt.", "r²SCAN+rVV10": -4.67, "rev-vdW-DF2": -4.27, "RPBE": -2.02}, {"member": "1", "r²SCAN+rVV10": -0.21, "rev-vdW-DF2": -0.21, "RPBE": -0.12}], "agreement": {"margin": 0.03, "rev-vdW-DF2 against r²SCAN+rVV10": {"on_each_member's_sign": {"agree": 2, "disagree": 0}, "on_each_pair's_order": {"agree": 1, "disagree": 0}, "mean_difference": 0.2, "mean_absolute_difference_as_percent_of_the_mean_size": 8.2, "mean_absolute_difference_in_changes_between_members_as_percent_of_their_mean_size": 9.0}, "RPBE against r²SCAN+rVV10": {"on_each_member's_sign": {"agree": 2, "disagree": 0}, "on_each_pair's_order": {"agree": 1, "disagree": 0}, "mean_difference": 1.37, "mean_absolute_difference_as_percent_of_the_mean_size": 56.1, "mean_absolute_difference_in_changes_between_members_as_percent_of_their_mean_size": 57.4}}}]}